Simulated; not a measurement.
{"formula": "BaMg5Cu2", "space_group": "Immm", "property": "optical response and colour of a metal", "method": {"name": "r²SCAN", "program": "dft", "known_error": "In our tests on 21 metals, its reflectance near 633 nm missed the measured one by 4 percentage points in the median, but by 19 to 28 in copper, TiN and AuAl₂, and in an earlier test by 38 in VN."}, "notes": ["The spectrum is that of independent particles, without local fields or spin–orbit coupling. The free electrons' damping isn't calculated, but taken as 0.1 eV. The transitions between bands are smeared by 0.1 eV, and their lifetimes, which would smooth peaks and dips, are left out.", "A reflectance is a flat surface's at normal incidence, and the colour is that of its mirror reflection in daylight. They and ε are means over polarisations. The film is free-standing and has that mean ε, and the sunlight is AM1.5G. The sphere is far smaller than the wavelength, and a value for a range is a mean over photon energy. The dip is the lowest clear local minimum from 390 to 750 nm, and its place is only rough.", "r²SCAN puts the filled d bands of Cu too high, so any transitions from them begin too low, in a true metal by some tenths of an eV.", "The lowest plasmon is taken as the first energy at which ε₁ rises through zero with an ε₂ under 2, or under 5 if that zero is sharp. The strongest peak of energy loss can lie far higher. Over 8 eV ε₁ often grazes zero, so the plasmon can be many eV wide, and another zero could have counted. Its energy hasn't been tested against measurement."], "values": {"unscreened_plasma_energy_of_free_electrons_eV": 5.06, "least_unscreened_plasma_energy_over_polarisations_eV": 4.53, "polarisation_of_plasmon_and_onset": "along a", "lowest_plasmon_eV": 9.66, "interband_onset_eV": null, "reflectance_percent": {"450 nm": 66, "550 nm": 72, "633 nm": 74, "650 nm": 75}, "permittivity_at_633_nm": {"ε1": -14, "ε2": 12}, "dip_in_reflectance": {"wavelength_nm": 400, "reflectance_percent": 60}, "interband_ε2": {"0.5 eV": 90, "0.75 eV": 57, "1 eV": 32, "1.25 eV": 22, "1.5 eV": 17, "2 eV": 11, "3 eV": 6.2, "5 eV": 1.9}, "plasmonic_quality_−ε1/ε2_at_633_nm": 1.2, "colour_CIELAB": {"L*": 88, "a*": -1, "b*": 4, "C*": 5}, "sunlight_absorbed_by_an_opaque_piece_percent": 25, "daylight_through_a_10_nm_film_percent": 34, "width_of_hyperbolic_range_eV": 0.0, "absorption_of_a_small_sphere_in_water_um2_per_um3": {"400 to 700 nm": 23, "700 to 1350 nm": 3.7}, "mean_interband_ε2_from_800_to_2500_nm": 39}, "structure": {"cell": {"a": 4.338, "b": 8.167, "c": 10.705}, "sites": [["Ba", "2a", 0, 0, 0], ["Mg", "2d", 0.5, 0, 0.5], ["Mg", "8l", 0, 0.1846, 0.3359], ["Cu", "4j", 0.5, 0, 0.2552]], "relaxed_in": "r²SCAN", "starting_structure": "a calculated one from the Alexandria database"}, "ground_state": {"method": "r²SCAN", "program": "dft", "energy_above_hull_meV_per_atom": 50, "magnetic_order": "none"}, "notes_on_the_results": {"notes": ["The free electrons' plasma energy is 5.06 eV (5.9 along a, 4.6 along b and 4.5 along c). The plasmon is given for light polarised along a, where the crystal conducts best. With the transitions between bands, the lowest plasmon lies at 9.66 eV, where that polarisation's ε₁ rises through zero and ε₂, with the free electrons' part, is 0.53.", "For light polarised along a, the ε₂ of the transitions between bands is already over 1 at 0.3 eV, the lowest energy that is looked at, so no onset is given. A clear window, in which it stays under 1 just above the plasmon, is looked for only where the plasmon lies under 5 eV.", "At 633 nm, by axis, ε is −16 + 8.9i along a, −9.6 + 14i along b and −17 + 12i along c. Depending on the polarisation, it reflects 80% along a, 65% along b and 77% along c, a contrast of 15 points.", "Between 0.5 and 5 eV, a small sphere of it in water absorbs with its most prominent peak at 4.76 eV, where its cross-section for each volume is 243 μm² per μm³ and ε is −3.2 + 2.0i for the polarisation that absorbs most. The sphere's plasmon needs ε₁ near −3.5 and a small ε₂."]}, "run_times": {"this_property": ["r²SCAN single point with independent-particle optics (8 atoms, 320 k-points, 80-point k-mesh for the optics, 111 bands, k·p interpolation between the k-points): 73 s on 4 vCPUs (AMD EPYC)."]}}